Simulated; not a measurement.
{"formula": "EuCuScSe2S", "space_group": "Cmcm", "property": "magnetic ground state among collinear orders", "method": {"name": "r²SCAN", "program": "dft", "known_error": "On compounds whose moments are Eu's in our tests, it told rightly whether a magnet has a net moment or is an antiferromagnet in 40 of 65, gave a net moment to 25 of the 51 antiferromagnets, and gave moments to all 6 that have no magnetic order. Its competing phases and elements may have used any of our builds. Put on one zero, their energies agreed within 0.13 meV per atom in nine of ten, but about one magnetic run in fifty ended in another state."}, "notes": ["The moments are spins alone, and a site's is that within a sphere whose radius is about 0.4 of its atom's shortest bond.", "r²SCAN can make the volume of a compound of divalent Eu 5% too small.", "r²SCAN puts europium's filled 4f states too high, so the real gap may be much wider than r²SCAN's."], "caution": "Some of these results are doubtful; see the notes after them.", "structure": {"cell": {"a": 3.912, "b": 13.081, "c": 9.868}, "sites": [["Eu", "4c", 0, 0.2599, 0.25], ["Cu", "4c", 0, 0.5238, 0.25], ["Sc", "4a", 0, 0, 0], ["Se", "8f", 0, 0.3609, 0.558], ["S", "4c", 0, 0.9286, 0.25]], "relaxed_in": "r²SCAN", "starting_structure": "a calculated one from the Open Quantum Materials Database"}, "values": {"magnetic_order": "ferromagnetic", "kind_of_order_is_decided_in_this_method": false, "net_moment_μB_per_formula_unit": 7.0, "magnetisation_T": 0.65, "site_moments_μB": {"Eu": 6.83, "Sc": 0.03}, "list_of_orders": [{"order": "parallel spins", "energy_meV_per_magnetic_atom": 0}, {"order": "spins opposed in none of the Eu–Eu pairs at 3.91 Å, half at 5.31 Å and none at 6.83 Å", "energy_meV_per_magnetic_atom": 0.3}, {"order": "spins opposed in none of the Eu–Eu pairs at 3.91 Å, none at 5.31 Å and all at 6.83 Å", "energy_meV_per_magnetic_atom": 0.4}, {"order": "spins opposed in none of the Eu–Eu pairs at 3.91 Å, half at 5.31 Å and all at 6.83 Å", "energy_meV_per_magnetic_atom": 0.8}, {"order": "spins opposed in all of the Eu–Eu pairs at 3.91 Å, half at 5.31 Å and half at 6.83 Å", "energy_meV_per_magnetic_atom": 7.0}]}, "ground_state": {"method": "r²SCAN", "program": "dft", "energy_above_hull_meV_per_atom": 0}, "notes_on_the_results": {"notes": ["By their coarse meshes of k-points, the list's energies can be several meV off.", "The magnetic order is undecided, since the lowest states are too close to rank with confidence. One of them has opposed spins and no net moment, and the values are for another.", "This is the lowest state found from seven collinear starts. The list's distances and energies, per Eu, are from rougher runs with fewer k-points, on the structure relaxed from parallel spins. With the full k-points, and relaxed only where that promised a gain, the best other state of short period (spins opposed in none of the pairs at 3.91 Å, none at 5.31 Å and all at 6.83 Å) lies 0.4 meV per Eu higher. An order that turns over less often, as with two layers up and two down, or unevenly, as with one spin in four, lies closer to parallel spins, at +0.3 meV per Eu with the full k-points, but isn't counted as the best other state. The list leaves out further states, from +0.8 up."]}}